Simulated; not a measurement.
{"material": "amorphous SiO₂/largely crystalline HfO₂ with an oxide layer of 75% Sn and 25% Na", "family": "dipole layers between amorphous silica and largely crystalline hafnia", "design": {"dopant": "Na", "codopant": "Sn", "share": 75}, "added_cations_1e14_per_cm2": {"Na": 1.81, "Sn": 5.44}, "method": "Learned potentials made this structure. NEP89 quenched the two films, and PET-MAD relaxed them, and then, with every mass set to 25 u, melted the middle of the stack at 5000 K, held it at 3200 K for 4.5 ps, cooled it to 1400 K in 9 ps and then to 100 K, and relaxed it. r²SCAN at 500 eV (PAW, Γ point, dipole correction) then relaxed it for up to 12 steps, towards 0.12 eV/Å. Atoms tagged 0 stayed where the potentials put them, and those tagged 2 moved as one body. The undoped stacks' and crystalline oxides' values were calculated beforehand in the DFT code, with the same PAW files. A threshold shift is the vacuum step of a blank, which is the same stack with a layer of HfO₂, less this stack's.", "check_against_measurements": "This method missed its check: for six elements, differences between mean shifts were 0.32 V off, where 0.25 was allowed and predicting no change gives 0.44. That supports a large change's direction, and not its size. The other quantities are unchecked. No measured shift was compared for Na. No measured shift was compared for Sn.", "limits": "There is no silicon channel, gate metal or fixed charge, and the layer was put at the interface by hand. The potentials have no explicit long-range electrostatics. PET-MAD's energies favour large dipoles more than r²SCAN's do, so it probably exaggerates differences between layers. The slab's free faces can set its gap. The melt's height is fixed by an assumed volume for each oxide, which the added thickness mostly repeats.", "note": "This is one small glass. Its step scatters from glass to glass by 0.6 to 1.2 V, depending on the layer, so only the mean of many is a prediction. A state's shares are as the DFT code divides it among the atoms, and another division would give other shares.", "zero_of_the_shifts": "The blank only adds HfO₂ to HfO₂, which should shift nothing, yet its vacuum step lies 0.26 ± 0.05 V from that of the stack with no layer, for an unknown cause. So the zero of these shifts is unsure by about that much, and those from the blank were mostly more negative than the measured ones.", "threshold_shift_of_all_cells_V": {"mean": -0.454, "standard_error": 0.077, "cells": 123, "mean_from_the_stack_with_no_layer": -0.196}, "r2SCAN": {"vacuum_step_hafnia_less_silica_eV": -0.955, "slab_gap_eV": 2.171, "highest_filled_state_shares": {"O": 0.95, "Si": 0.0, "Hf": 0.05, "Sn": 0.0, "Na": 0.0}, "lowest_empty_state_shares": {"O": 0.57, "Si": 0.03, "Hf": 0.01, "Sn": 0.38, "Na": 0.01}, "threshold_shift_V": -0.021, "largest_force_left_eV_per_angstrom": 0.069, "dopants": {"Na": {"effective_coordination_number": 5.42, "oxygen_bond_angstrom": 2.433, "share_of_its_oxygens_on_Si": 0.58, "share_of_its_oxygens_on_Hf": 0.42}, "Sn": {"effective_coordination_number": 4.61, "oxygen_bond_angstrom": 2.013, "share_of_its_oxygens_on_Si": 0.61, "share_of_its_oxygens_on_Hf": 0.35}}, "Si_O_Si_bridges": 38, "oxygens_on_one_Si": 21, "O_O_bonds": 0}, "structure_from_the_learned_potentials": {"cell_angstrom": [10.5, 10.5, 29.0], "elements": "O O O O O O Si O Si Si Si O O O O O Si Si Si O O O O O O Si Si Si O O O Si O O O O Si O O O O Si O O O O Si Si O O Si Si O O Si O O O O O Si Si Si Si O O O Si O O O Si O O Hf O O Hf O Hf O O O Hf O Hf O O O O Hf O Hf Hf Hf Hf O O O O O O Hf O O O Hf O Hf O O O O Hf O O Hf Hf O O O Hf O O Hf O Hf O O O Hf Hf O O O Hf Hf O O O O Hf O O O O O O Sn O O O O Sn O Sn O O Na Sn Sn O Na O Sn", "tags": "101110011011010001010010011000100001011110010000100011110011111001010101211122122221221112212111211211222111121122221212211221122111221221112221111111111111111111111", "positions_angstrom": [[8.106, 2.742, 9.878], [5.072, 6.774, 6.551], [5.881, 5.534, 9.663], [9.628, 4.623, 12.704], [2.448, 8.503, 11.413], [7.881, 7.636, 6.213], [1.552, 8.604, 6.556], [6.781, 1.222, 12.527], [4.325, 5.065, 9.79], [4.148, 9.952, 6.388], [7.722, 2.015, 11.395], [3.518, 5.797, 10.988], [2.979, 3.093, 6.458], [3.735, 0.971, 10.46], [3.766, 5.393, 8.28], [9.77, 1.144, 8.645], [4.413, 2.364, 6.689], [4.265, 10.314, 15.392], [8.202, 1.289, 9.049], [4.351, 3.529, 10.298], [1.189, 4.68, 8.04], [5.832, 3.13, 6.381], [8.774, 8.274, 19.865], [2.469, 7.542, 7.42], [9.342, 5.638, 5.492], [1.015, 8.279, 10.69], [5.615, 1.68, 13.55], [9.357, 4.074, 5.939], [6.7, 7.83, 8.405], [0.802, 9.751, 7.419], [0.973, 6.896, 9.818], [0.252, 5.694, 8.9], [4.373, 0.968, 5.841], [9.897, 6.681, 7.9], [2.63, 5.498, 5.957], [5.4, 7.983, 10.61], [3.447, 0.871, 8.842], [7.176, 3.552, 11.917], [0.657, 9.69, 9.92], [8.595, 9.617, 13.242], [7.851, 6.704, 10.64], [7.42, 2.819, 6.661], [1.883, 1.278, 8.659], [4.345, 2.303, 12.715], [0.444, 3.66, 5.851], [4.423, 2.023, 8.278], [1.805, 4.212, 6.583], [0.62, 0.262, 8.659], [0.648, 9.048, 19.083], [3.784, 10.035, 7.981], [9.432, 7.019, 6.36], [6.34, 7.835, 6.827], [3.389, 3.024, 18.002], [10.026, 4.74, 9.973], [6.46, 7.061, 9.831], [9.039, 1.758, 15.521], [8.34, 2.939, 5.253], [7.462, 1.465, 7.594], [2.724, 10.254, 14.868], [1.512, 8.096, 15.93], [3.664, 2.415, 11.24], [9.828, 8.542, 13.327], [9.653, 8.828, 18.586], [3.541, 6.37, 7.006], [8.438, 3.956, 7.337], [7.575, 0.513, 10.31], [2.795, 9.296, 5.683], [6.408, 3.998, 15.64], [5.598, 9.187, 6.263], [10.407, 8.124, 11.894], [0.24, 7.899, 5.816], [1.359, 9.602, 15.442], [7.575, 3.123, 21.729], [10.419, 5.54, 16.326], [2.152, 10.142, 19.665], [6.29, 8.441, 19.798], [7.575, 10.124, 21.729], [3.737, 1.369, 22.226], [8.865, 10.276, 18.265], [1.071, 6.618, 23.321], [7.619, 1.371, 23.686], [10.103, 6.62, 21.927], [10.102, 3.12, 21.929], [9.811, 4.69, 18.233], [2.366, 4.869, 23.697], [1.072, 3.118, 23.322], [0.974, 1.437, 19.061], [8.742, 2.982, 18.128], [5.926, 3.642, 17.179], [7.618, 4.871, 23.684], [6.326, 3.118, 23.316], [3.526, 8.594, 20.02], [8.989, 4.87, 22.214], [7.445, 3.148, 19.692], [8.643, 6.815, 16.02], [4.573, 1.339, 18.227], [10.425, 1.369, 23.742], [3.262, 6.784, 14.092], [4.57, 8.837, 16.093], [5.179, 1.368, 23.747], [9.623, 7.299, 14.29], [8.726, 4.861, 20.079], [1.072, 10.118, 23.322], [10.425, 4.87, 23.743], [2.325, 6.622, 21.74], [6.163, 4.749, 19.628], [4.491, 4.871, 18.191], [5.434, 5.172, 15.125], [9.938, 3.706, 15.211], [10.101, 10.118, 21.93], [4.388, 1.174, 16.243], [5.939, 10.213, 18.088], [4.85, 10.119, 21.934], [6.326, 6.618, 23.315], [2.366, 1.372, 23.698], [5.178, 8.368, 23.747], [10.079, 1.369, 17.599], [8.989, 1.369, 22.214], [8.592, 1.397, 20.191], [2.324, 3.123, 21.739], [7.576, 6.623, 21.729], [7.147, 6.533, 19.577], [5.421, 6.705, 18.158], [2.366, 8.371, 23.696], [3.738, 8.368, 22.224], [9.548, 8.121, 17.17], [4.764, 8.599, 18.419], [5.179, 4.869, 23.747], [7.618, 8.37, 23.683], [3.562, 4.672, 19.988], [2.192, 3.17, 19.659], [7.293, 10.333, 19.636], [10.424, 8.368, 23.744], [4.85, 3.119, 21.934], [5.433, 7.903, 13.195], [6.326, 10.118, 23.316], [8.989, 8.369, 22.214], [0.475, 2.275, 13.974], [0.857, 4.55, 19.33], [6.123, 1.637, 19.561], [4.85, 6.618, 21.932], [3.737, 4.868, 22.226], [2.324, 10.125, 21.74], [6.185, 2.701, 14.662], [0.366, 9.684, 14.08], [9.254, 1.817, 12.055], [8.025, 4.517, 15.543], [3.342, 10.198, 18.075], [1.858, 6.193, 15.477], [5.201, 0.196, 14.112], [8.256, 6.061, 17.952], [3.13, 5.682, 16.891], [3.43, 1.363, 20.083], [8.374, 4.821, 11.032], [1.278, 4.573, 14.345], [3.971, 7.43, 11.983], [0.388, 3.136, 16.854], [2.088, 2.822, 11.391], [2.473, 2.448, 15.806], [9.465, 0.854, 13.789], [5.122, 7.133, 14.983], [6.919, 7.514, 15.665], [6.666, 9.46, 11.987], [0.69, 0.148, 16.473], [0.787, 3.64, 12.51]]}, "structure_after_r2SCAN": {"cell_angstrom": [10.5, 10.5, 29.0], "elements": "O O O O O O Si O Si Si Si O O O O O Si Si Si O O O O O O Si Si Si O O O Si O O O O Si O O O O Si O O O O Si Si O O Si Si O O Si O O O O O Si Si Si Si O O O Si O O O Si O O Hf O O Hf O Hf O O O Hf O Hf O O O O Hf O Hf Hf Hf Hf O O O O O O Hf O O O Hf O Hf O O O O Hf O O Hf Hf O O O Hf O O Hf O Hf O O O Hf Hf O O O Hf Hf O O O O Hf O O O O O O Sn O O O O Sn O Sn O O Na Sn Sn O Na O Sn", "tags": "101110011011010001010010011000100001011110010000100011110011111001010101211122122221221112212111211211222111121122221212211221122111221221112221111111111111111111111", "positions_angstrom": [[8.028, 2.771, 9.812], [5.072, 6.774, 6.551], [5.864, 5.538, 9.669], [9.491, 4.593, 12.68], [2.376, 8.548, 11.343], [7.881, 7.636, 6.213], [1.552, 8.604, 6.556], [6.494, 1.293, 12.32], [4.308, 5.058, 9.786], [4.148, 9.952, 6.388], [7.552, 2.052, 11.305], [3.454, 5.773, 10.952], [2.979, 3.093, 6.458], [3.699, 0.979, 10.461], [3.766, 5.393, 8.28], [9.77, 1.144, 8.645], [4.413, 2.364, 6.689], [4.021, 10.346, 15.165], [8.202, 1.289, 9.049], [4.335, 3.52, 10.28], [1.189, 4.68, 8.04], [5.832, 3.13, 6.381], [8.454, 8.424, 19.515], [2.469, 7.542, 7.42], [9.342, 5.638, 5.492], [0.961, 8.287, 10.625], [5.42, 1.695, 13.449], [9.357, 4.074, 5.939], [6.7, 7.83, 8.405], [0.802, 9.751, 7.419], [0.991, 6.894, 9.772], [0.252, 5.694, 8.9], [4.373, 0.968, 5.841], [9.897, 6.681, 7.9], [2.63, 5.498, 5.957], [5.319, 7.978, 10.58], [3.447, 0.871, 8.842], [7.036, 3.606, 11.826], [0.603, 9.707, 9.901], [8.421, 9.708, 13.009], [7.809, 6.733, 10.639], [7.42, 2.819, 6.661], [1.883, 1.278, 8.659], [4.105, 2.361, 12.725], [0.444, 3.66, 5.851], [4.423, 2.023, 8.278], [1.805, 4.212, 6.583], [0.62, 0.262, 8.659], [0.32, 9.213, 18.734], [3.784, 10.035, 7.981], [9.432, 7.019, 6.36], [6.34, 7.835, 6.827], [3.122, 3.208, 17.67], [10.02, 4.764, 10.014], [6.416, 7.08, 9.832], [8.822, 1.886, 15.247], [8.34, 2.939, 5.253], [7.462, 1.465, 7.594], [2.511, 10.255, 14.575], [1.237, 8.183, 15.754], [3.559, 2.443, 11.194], [9.601, 8.586, 13.093], [9.326, 8.989, 18.236], [3.541, 6.37, 7.006], [8.438, 3.956, 7.337], [7.507, 0.52, 10.258], [2.795, 9.296, 5.683], [6.214, 4.024, 15.438], [5.598, 9.187, 6.263], [10.278, 8.099, 11.732], [0.24, 7.899, 5.816], [1.144, 9.673, 15.208], [7.23, 3.274, 21.415], [10.184, 5.667, 16.025], [1.831, 10.281, 19.356], [5.974, 8.596, 19.527], [7.229, 10.275, 21.416], [3.391, 1.52, 21.912], [8.554, 10.443, 17.936], [0.726, 6.769, 23.007], [7.274, 1.522, 23.372], [9.758, 6.771, 21.613], [9.757, 3.271, 21.615], [9.54, 4.806, 17.946], [2.021, 5.02, 23.383], [0.726, 3.269, 23.008], [0.692, 1.584, 18.762], [8.486, 3.095, 17.838], [5.753, 3.72, 17.001], [7.273, 5.021, 23.37], [5.98, 3.268, 23.002], [3.181, 8.728, 19.72], [8.643, 5.02, 21.9], [7.142, 3.278, 19.365], [8.324, 6.906, 15.755], [4.265, 1.467, 17.929], [10.08, 1.519, 23.428], [2.945, 6.858, 13.845], [4.278, 8.901, 15.918], [4.834, 1.518, 23.433], [9.298, 7.343, 14.019], [8.424, 4.975, 19.77], [0.726, 10.268, 23.008], [10.079, 5.021, 23.429], [1.98, 6.773, 21.426], [5.864, 4.902, 19.37], [4.289, 4.98, 17.97], [5.2, 5.107, 14.833], [9.704, 3.816, 14.904], [9.756, 10.269, 21.616], [4.085, 1.265, 15.941], [5.619, 10.352, 17.798], [4.504, 10.269, 21.62], [5.98, 6.768, 23.001], [2.021, 1.523, 23.384], [4.833, 8.518, 23.433], [9.816, 1.515, 17.296], [8.644, 1.52, 21.9], [8.271, 1.54, 19.876], [1.978, 3.274, 21.425], [7.231, 6.773, 21.415], [6.864, 6.697, 19.284], [5.161, 6.835, 17.926], [2.021, 8.522, 23.382], [3.393, 8.519, 21.91], [9.203, 8.296, 16.814], [4.457, 8.729, 18.159], [4.833, 5.019, 23.433], [7.272, 8.521, 23.37], [3.258, 4.822, 19.674], [1.898, 3.307, 19.341], [6.981, 10.481, 19.325], [10.079, 8.518, 23.43], [4.504, 3.269, 21.62], [5.25, 7.828, 13.204], [5.98, 10.268, 23.002], [8.644, 8.519, 21.9], [0.376, 2.317, 13.769], [0.581, 4.704, 19.043], [5.806, 1.779, 19.261], [4.505, 6.768, 21.618], [3.391, 5.019, 21.912], [1.978, 10.275, 21.426], [6.076, 2.66, 14.552], [0.177, 9.696, 13.832], [9.068, 1.867, 11.964], [7.802, 4.602, 15.329], [3.026, 10.333, 17.777], [1.58, 6.307, 15.236], [5.047, 0.174, 13.94], [8.011, 6.188, 17.682], [3.137, 6.031, 16.474], [3.12, 1.512, 19.759], [8.278, 4.832, 10.976], [1.164, 4.618, 14.155], [3.843, 7.424, 11.936], [0.141, 3.277, 16.587], [1.983, 2.887, 11.206], [2.245, 2.593, 15.421], [9.382, 0.886, 13.627], [4.724, 7.05, 14.97], [6.547, 7.484, 15.575], [6.382, 9.513, 12.02], [0.441, 0.278, 16.149], [0.706, 3.714, 12.342]]}, "run_times": ["melt and quench of 2 cells with the learned potential PET-MAD, 64 runs (165 atoms): 2,116 to 9,102 s each on 4 vCPUs (AMD EPYC, Intel Xeon).", "r²SCAN relaxation, 128 runs (165 atoms): 138 to 1,027 s each on 16 vCPUs (AMD EPYC, Intel Xeon).", "HSE06 single point, 4 runs (165 atoms): 750 to 912 s each on 16 vCPUs (Intel Xeon)."]}